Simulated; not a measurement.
{"formula": "Zn2FeV3O8", "space_group": "R-3m", "property": "phonon spectrum", "method": {"name": "harmonic phonons by finite displacements in r²SCAN+U", "program": "Our DFT code for the forces and phonopy 4.13 for the interpolation, with our own scripts for the force constants and sums", "known_error": "In our tests of r²SCAN, 11 of 136 crystals with a measured structure had an imaginary mode, and in 7 crystals whose lowest mode was at 20i to 73i cm⁻¹, VASP's lay within 9 cm⁻¹ of it."}, "notes": ["The force constants are from frozen waves at 4 distinct wavevectors, on a superlattice that is at least 11 Å across.", "The LO–TO splitting is from Born charges and ε∞ found by perturbation theory in our DFT code with PBEsol+U, on the crystal as relaxed in PBEsol+U, with a U of 3.5 eV on Fe and 2.4 eV on V, so the longitudinal modes and the highest frequency are less sure than the rest.", "The zone's boundary is listed only where a wave doubles the cell.", "The forces are those of its calculated ferrimagnetic order at 0 K.", "The dispersion's lines are in the reciprocal axes of the conventional cell, and run from Γ up to the wave that doubles the primitive cell. A point with * is interpolated, which is least sure for the lowest branches, and can make a real mode imaginary. At ζ = 0 the longitudinal modes have their shift for that direction.", "A negative frequency is an imaginary one.", "Wavevectors q are in the reciprocal axes of the conventional cell.", "The remaining notes are on the crystal's structure and ground state.", "In our tests on oxides, the gap in r²SCAN with a U missed measured ones by 0.5 eV on average, and was about as often too wide as too narrow.", "r²SCAN+U can choose the wrong magnetic order, or give one to a crystal that really has none."], "caution": "Some of these results are doubtful; see the notes after them.", "values": {"has_imaginary_modes": true, "most_imaginary_frequency_cm-1": -315, "most_imaginary_at": "q = (0, 1/2, 1)", "highest_frequency_cm-1": 702, "optical_frequencies_at_gamma_cm-1": [146, 160, 160, 175, 175, 175, 179, 180, 180, 240, 240, 300, 343, 343, 345, 345, 384, 391, 391, 404, 404, 405, 422, 422, 455, 455, 469, 475, 477, 477, 563, 568, 568, 579, 579, 598, 640, 675, 702], "frequencies_at_zone_boundary_cm-1": {"q = (0, 1/2, 1)": [-315, 118, 120, 133, 145, 154, 160, 165, 170, 202, 214, 221, 244, 254, 255, 274, 283, 285, 292, 348, 367, 388, 407, 413, 419, 426, 433, 435, 444, 444, 520, 522, 524, 534, 535, 541, 549, 576, 606, 614, 639, 640], "q = (1/2, 0, 1/2)": [-280, 95, 98, 124, 130, 144, 152, 161, 165, 192, 199, 204, 250, 251, 266, 272, 276, 297, 328, 352, 364, 382, 390, 404, 417, 421, 422, 445, 448, 461, 492, 495, 517, 524, 556, 558, 562, 569, 593, 623, 635, 676], "q = (0, 0, 3/2)": [100, 100, 111, 111, 150, 172, 175, 179, 179, 234, 234, 239, 239, 241, 242, 335, 335, 380, 380, 384, 385, 392, 392, 407, 407, 433, 433, 452, 452, 485, 485, 508, 532, 554, 554, 562, 562, 595, 604, 649, 677, 693]}, "dispersion_cm-1": {"(ζ, 0, 0)": {"ζ = 0": [0, 0, 0, 146, 160, 163, 175, 175, 179, 180, 181, 181, 240, 245, 300, 343, 345, 345, 345, 384, 391, 391, 404, 405, 407, 422, 455, 455, 469, 475, 475, 477, 528, 563, 568, 579, 579, 598, 623, 640, 675, 702], "ζ = 3/4*": [43, 91, 106, 130, 146, 156, 157, 170, 185, 193, 200, 222, 223, 245, 264, 281, 304, 313, 361, 369, 382, 391, 395, 410, 423, 423, 438, 446, 455, 490, 505, 514, 528, 545, 554, 558, 563, 564, 592, 622, 639, 677], "ζ = 3/2": [-315, 118, 120, 133, 145, 154, 160, 165, 170, 202, 214, 221, 244, 254, 255, 274, 283, 285, 292, 348, 367, 388, 407, 413, 419, 426, 433, 435, 444, 444, 520, 522, 524, 534, 535, 541, 549, 576, 606, 614, 639, 640]}, "(ζ, ζ, 0)": {"ζ = 0": [0, 0, 0, 146, 160, 163, 175, 175, 179, 180, 181, 181, 240, 245, 300, 343, 345, 345, 345, 384, 391, 391, 404, 405, 407, 422, 455, 455, 469, 475, 475, 477, 528, 563, 568, 579, 579, 598, 623, 640, 675, 702], "ζ = 1/3*": [-220, -213, 122, 123, 128, 136, 148, 153, 169, 171, 186, 190, 228, 248, 257, 261, 269, 277, 312, 329, 347, 381, 383, 400, 401, 437, 439, 445, 457, 458, 506, 523, 527, 534, 544, 553, 556, 568, 607, 620, 636, 656], "ζ = 1/2": [-315, 118, 120, 133, 145, 154, 160, 165, 170, 202, 214, 221, 244, 254, 255, 274, 283, 285, 292, 348, 367, 388, 407, 413, 419, 426, 433, 435, 444, 444, 520, 522, 524, 534, 535, 541, 549, 576, 606, 614, 639, 640]}, "(0, 0, ζ)": {"ζ = 0": [0, 0, 0, 146, 160, 160, 175, 175, 175, 179, 181, 181, 240, 240, 332, 343, 343, 345, 345, 391, 391, 404, 404, 405, 409, 422, 422, 455, 455, 475, 477, 477, 527, 563, 568, 568, 579, 579, 639, 658, 675, 702], "ζ = 3/4*": [56, 56, 122, 143, 143, 162, 171, 176, 178, 178, 201, 201, 247, 247, 310, 338, 338, 365, 365, 388, 388, 395, 395, 405, 405, 430, 430, 454, 454, 479, 479, 491, 530, 559, 559, 574, 574, 576, 625, 653, 686, 690], "ζ = 3/2": [100, 100, 111, 111, 150, 172, 175, 179, 179, 234, 234, 239, 239, 241, 242, 335, 335, 380, 380, 384, 385, 392, 392, 407, 407, 433, 433, 452, 452, 485, 485, 508, 532, 554, 554, 562, 562, 595, 604, 649, 677, 693]}}, "density_of_states": {"bin_width_cm-1": 40, "percent_of_modes": [0, 1, 3, 9, 10, 5, 7, 4, 4, 7, 10, 7, 5, 10, 5, 5, 3, 0], "percent_imaginary": 2.1}, "mean_frequency_cm-1": null, "zero_point_energy_meV_per_atom": null, "vibrational_entropy_J_per_K_mol_atoms": null, "isochoric_heat_capacity_J_per_K_mol_atoms": null}, "structure": {"cell": {"a": 5.951, "c": 14.595}, "sites": [["Zn", "6c", 0, 0, 0.3758], ["Fe", "3a", 0, 0, 0], ["V", "9d", 0.5, 0, 0.5], ["O", "6c", 0, 0, 0.2387], ["O", "18h", 0.1539, 0.8461, 0.0867]], "relaxed_in": "r²SCAN+U (U = 2.5 eV on Fe and 1 eV on V)", "starting_structure": "a guess, made by putting other elements into another crystal's structure, and relaxing or resizing it with learned potentials"}, "ground_state": {"method": "r²SCAN+U", "program": "our DFT code", "energy_above_hull_meV_per_atom": 1, "magnetic_order": "ferrimagnetic"}, "notes_on_the_results": {"notes": ["There are imaginary modes at 2 of the 4 wavevectors that were calculated. The lowest calculated mode is 315i cm⁻¹ at q = (0, 1/2, 1). It has 74% of its kinetic energy on O and 23% on V, and moves the atoms mostly perpendicular to c. O moves furthest. So the crystal, as calculated, would distort at 0 K.", "The optical frequencies at Γ are without the shift of the longitudinal modes, which takes none above the highest.", "The sums over the modes don't count as values, since they need every mode to be real. With every imaginary mode, which is 2.1% of all, taken as a real one of the same size, the sums over the zone give a mean frequency of 362 cm⁻¹, a zero-point energy of 67.3 meV per atom, and at 298 K an entropy of 17.9 and a heat capacity of 19.0 J/(K·mol of atoms)."]}, "run_times": {"this_property": ["Our DFT code, r²SCAN+U single point, 48 runs (spin-polarised): from 11 s (14 atoms, 8×8×8 k-mesh) to 8.4 min (28 atoms, 256 k-points) on 16 vCPUs, summing to 4.1 h.", "Our DFT code, PBEsol+U single point, 6 runs (14 atoms, spin-polarised): from 6 s (50 k-points, light settings) to 25 s (4×4×4 k-mesh) on 4 vCPUs (Intel Xeon), summing to 67 s.", "Our DFT code, PBEsol+U single point (14 atoms, 400 k-points, spin-polarised): 13 s on 16 vCPUs (Intel Xeon).", "Our DFT code, PBEsol+U search for the lowest filling of the orbitals, 3 runs (14 atoms, 16 k-points, spin-polarised, light settings): 5 s to 2.9 min each on 4 vCPUs, summing to 3.8 min.", "Our DFT code, PBEsol+U relaxation (14 atoms, 5×5×5 k-mesh, spin-polarised, 9 steps): 23 s on 4 vCPUs (AMD EPYC).", "Our DFT code, PBEsol+U relaxation, 3 runs (14 atoms, spin-polarised): from 5 s (5×5×5 k-mesh, 2 steps) to 17 s (7×7×7 k-mesh, 2 steps) on 16 vCPUs (AMD EPYC), summing to 35 s.", "Our DFT code, PBEsol+U single point with band energies, 2 runs (14 atoms, 7×7×7 k-mesh, spin-polarised): 8 s (bands at 33 k-points) and 16 s (bands at 148 k-points) on 16 vCPUs (AMD EPYC).", "Our DFT code, PBEsol+U DFPT permittivity and Born charges with their ground state (14 atoms, 162 k-points, further k-points of its own for the field's response, spin-polarised): 58 s on 16 vCPUs (AMD EPYC).", "phonopy, phonon spectrum and thermal properties from given force constants (14 atoms): 5 s on 4 vCPUs (AMD EPYC).", "phonopy, phonon density of states from given force constants (14 atoms): 3 s on 4 vCPUs (AMD EPYC).", "phonopy, phonon dispersion from given force constants (14 atoms): 1 s on 4 vCPUs (AMD EPYC).", "Together these used 66 vCPU-hours."]}}